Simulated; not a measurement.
{"formula": "La3SbO4Cl4", "space_group": "Pmm2", "property": "relaxed structure and formation energy", "method": {"name": "r²SCAN", "program": "dft", "known_error": "On oxides and halides in our tests, it missed measured formation enthalpies by 0.07 eV per atom and volumes by 1% on average. Its competing phases and elements may have used any of our builds. Put on one zero, their energies agreed within 0.13 meV per atom in nine of ten, but about one magnetic run in fifty ended in another state."}, "notes": ["A learned potential took the relaxation's first steps, and DFT finished it. No distortion of lower symmetry was looked for, except any that an order of spins or orbitals brings, so the crystal may be unstable against one.", "The values with spin–orbit coupling rest on a further run, with no atom moved. All the others leave it out.", "The hull is built from a list of measured and predicted phases of these elements, in the same method. Most of those were relaxed by a learned potential and then loosely by DFT, which in a few left the potential's cell as it was.", "A label such as La1 counts that element's sites, in the structure's order.", "The gap in r²SCAN is typically 20 to 30% too narrow, by our tests."], "structure": {"cell": {"a": 4.031, "b": 8.031, "c": 7.186}, "sites": [["La", "1a", 0, 0, 0], ["La", "2h", 0.5, 0.2495, 0.367], ["Sb", "1b", 0, 0.5, 0.0484], ["O", "1c", 0.5, 0, 0.1859], ["O", "1d", 0.5, 0.5, 0.1774], ["O", "2g", 0, 0.2693, 0.1845], ["Cl", "1a", 0, 0, 0.5315], ["Cl", "1b", 0, 0.5, 0.5397], ["Cl", "2h", 0.5, 0.2281, 0.8099]], "relaxed_in": "r²SCAN", "before_relaxation": {"source": "a calculated one, made by putting other elements into a structure from the Materials Project or the Crystallography Open Database and relaxing it with the learned potential PET-OMat", "space_group": "Pmm2", "cell": {"a": 4.045, "b": 8.058, "c": 7.244}, "sites": [["La", "1a", 0, 0, 0], ["La", "2h", 0.5, 0.2485, 0.3644], ["Sb", "1b", 0, 0.5, 0.0461], ["O", "1c", 0.5, 0, 0.1841], ["O", "1d", 0.5, 0.5, 0.1766], ["O", "2g", 0, 0.2666, 0.1829], ["Cl", "1a", 0, 0, 0.5283], ["Cl", "1b", 0, 0.5, 0.5358], ["Cl", "2h", 0.5, 0.2276, 0.8067]]}}, "values": {"formation_energy_eV_per_atom": -2.974, "energy_above_hull_meV_per_atom": 0, "cohesive_energy_eV_per_atom": 5.55, "band_gap_eV": 3.74, "gap_is_direct": false, "least_direct_gap_eV": 3.86, "density_g_per_cm3": 5.31, "volume_Å3_per_atom": 19.39, "magnetic_order": "none", "formation_energy_with_spin_orbit_eV_per_atom": -2.971, "band_gap_with_spin_orbit_eV": 3.74, "least_direct_gap_with_spin_orbit_eV": 3.86, "dimensions_of_bonding": 3, "is_polar": true, "nearest_neighbours_Å": {"Sb–O": 2.09, "La–O": 2.39, "La–Cl": 3.05}, "neighbours": {"La1": "4 O (2 at 2.42 and 2 at 2.54 Å) and 5 Cl (4 at 3.05 and 1 at 3.37 Å) [1 more Cl at 3.82 Å]", "La2": "4 O (1 at 2.39, 2 at 2.41 and 1 at 2.43 Å) and 5 Cl (2 at 3.08, 2 at 3.11 and 1 at 3.19 Å)", "Sb": "4 O (2 at 2.09 and 2 at 2.22 Å) [SbO₄, all to one side, with angles of 79, 124 and 131°]", "O1": "4 La (2 at 2.39 and 2 at 2.42 Å)", "O2": "2 Sb at 2.22 Å and 2 La at 2.43 Å", "O3": "1 Sb at 2.09 Å and 3 La (2 at 2.41 and 1 at 2.54 Å)", "Cl1": "5 La (4 at 3.08 and 1 at 3.37 Å)", "Cl2": "4 La at 3.11 Å", "Cl3": "3 La (2 at 3.05 and 1 at 3.19 Å)"}, "shortest_distances_of_other_pairs_Å": {"La–Sb": 3.65, "La–La": 3.88}, "lowest_mixture_of_other_formulas": [{"formula": "LaOCl", "space_group": "P4/nmm", "share_of_atoms": 0.5, "formation_energy_eV_per_atom": -3.51, "structure_is_from": "the Materials Project"}, {"formula": "LaSb2O4Cl", "space_group": "P42_12", "share_of_atoms": 0.333, "formation_energy_eV_per_atom": -2.215, "structure_is_by_analogy": true}, {"formula": "LaCl3", "space_group": "P6_3/m", "share_of_atoms": 0.167, "formation_energy_eV_per_atom": -2.794, "structure_is_from": "the Materials Project"}], "energy_above_that_mixture_meV_per_atom": -15}, "notes_on_the_results": {"notes": ["Through its 4 O and 5 Cl, La1 shares faces with 2 La, edges with 8 La, and corners with 2 Sb. Through its 4 O and 5 Cl, La2 shares faces with 4 La, edges with 4 La and 2 Sb, and corners with 4 La. Through its 4 O, Sb shares edges with 4 La, and corners with 2 La and 2 Sb (Sb–O–Sb 131°).", "The formation energy is relative to double hcp La, rhombohedral Sb, O₂ molecules and Cl₂ molecules.", "An estimate puts this formula's other structure higher. It rests on a stored DFT result in the DFT code's r²SCAN+D3, shifted by a fit to the scale of the DFT code's r²SCAN. Only the shift depends on a structure that a learned potential relaxed. The nearest is in space group P4mm, and is estimated to lie about 5 meV per atom higher.", "The relaxed crystal is itself among the listed phases, one from our own calculations.", "No moments survive from a start with parallel spins.", "The band gap is indirect, from the zone-boundary point k = (0, 0, 0.5) to Γ. The least direct gap lies at the zone-boundary point k = (0, 0, 0.5). Here k is in the reciprocal axes of the conventional cell."]}, "run_times": {"relaxation_and_ground_state": ["r²SCAN single point, 3 runs (12 atoms): from 6 s (45 k-points) to 16 s (168 k-points) on 4 vCPUs (AMD EPYC), summing to 35 s.", "r²SCAN relaxation (12 atoms, 54 k-points, 5 steps): 14 s on 4 vCPUs (AMD EPYC).", "r²SCAN single point with band energies, 2 runs (12 atoms, 54 k-points): 9 s (bands at 8 k-points) and 16 s (bands at 68 k-points) on 4 vCPUs (AMD EPYC).", "r²SCAN+SOC single point with band energies (12 atoms, 45 k-points, bands at 11 k-points): 18 s on 16 vCPUs (Intel Xeon).", "Together these used 9.7 vCPU-minutes."]}}